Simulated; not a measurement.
{"formula": "Cu2HgSiSe2S2", "space_group": "C2", "property": "second-order optical susceptibility", "method": {"name": "r²SCAN perturbation theory to third order, for the electrons at low frequency with the ions held", "program": "The DFT code, with our own scripts for the figures over directions", "known_error": "The error of these figures isn't known, since our tests against measurement counted no such run."}, "notes": ["The response has local fields but no excitons, and keeps r²SCAN's own gap, which is about 0.4 eV on its k-mesh, though a mesh can miss the band edges.", "Copper's filled 3d levels lie too high in r²SCAN, which often makes the gap far too narrow, so the electrons' response may be several times too large.", "The values leave out spin–orbit coupling.", "The remaining notes are on the crystal's structure and ground state.", "r²SCAN puts Cu's and Ag's filled d levels too high, so such a compound's gap is typically 0.6 to 1.1 eV too narrow, and can close."], "caution": "Some of these results are doubtful; see the notes after them.", "values": {"powder_d_pm_per_V": null, "largest_d_with_pump_and_harmonic_polarised_alike_pm_per_V": null}, "structure": {"cell": {"a": 11.9, "b": 5.605, "c": 5.613, "beta": 117.3}, "sites": [["Cu", "4c", 0.2502, 0, 0.2799], ["Hg", "2a", 0, 0.506, 0], ["Si", "2b", 0, 0.0208, 0.5], ["Se", "4c", 0.1362, 0.79, 0.8533], ["S", "4c", 0.1277, 0.2273, 0.4072]], "relaxed_in": "r²SCAN", "starting_structure": "a calculated one from the Open Quantum Materials Database"}, "ground_state": {"method": "r²SCAN", "program": "dft", "energy_above_hull_meV_per_atom": 21, "magnetic_order": "none"}, "notes_on_the_results": {"notes": ["This run failed a check, so its figures are only in these notes, as calculated, and aren't given as values. In r²SCAN the least direct gap is only 0.44 eV, under our limit of 0.7 eV, below which a response of third order depends strongly on the gap, and may not be converged.", "d = χ⁽²⁾/2 in pm/V, with x along a, y along b and z normal to both: d₂₃ = −73.2, d₁₄ = −32.8, d₂₂ = −24.1, d₁₆ = +17.5, and symmetry gives the rest.", "Kurtz and Perry's root mean square over orientations, as for a powder, is 57.1 pm/V. With the pump and its harmonic polarised alike, d reaches 102 pm/V, at θ = 41° from z and φ = 68° from x.", "The electrons' refractive index at low frequency is 3.005 for light polarised at θ = 78° from z and φ = 0° from x; 3.147 at θ = 12° from z and φ = 180° from x; 3.153 along b (x lies along a, and z is normal to a and b). Miller's ratio, the powder's d over the cube of the mean susceptibility of 8.62, is 0.089 pm/V. The run bounds its own numerical error at 0.42 pm/V in an entry of d."]}, "run_times": {"this_property": ["r²SCAN DFPT Raman tensors and χ⁽²⁾ with their ground state (8 atoms, 4×4×4 k-mesh, 8×8×8 k-mesh for the density and further k-points of its own for the field's response): 12 min on 16 vCPUs (AMD EPYC)."]}}